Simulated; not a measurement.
{"formula": "Ba3EuRu2O9", "space_group": "P6_3/mmc", "property": "Mössbauer parameters", "of": {"nucleus": "99Ru"}, "method": {"name": "r²SCAN", "program": "dft", "known_error": "In our tests its isomer shifts missed 11 measured ones by 0.06 mm/s on average, of a range of 1.9."}, "notes": ["The parameters are for atoms at rest. Velocities are for the γ ray of 89.4 keV. The coupling is eQVzz, for the excited level's tabulated quadrupole moment Q of +231 mb (Stone, IAEA, INDC(NDS)-0833, 2021).", "The hyperfine field rests on the calculated magnetic order, leaves out its orbital and dipolar parts, which can be as large, and isn't given as a value. In our tests on two oxides, with parallel spins, it was 0.9 and 2.9 times the measured one.", "The isomer shift is against Ru metal, from the density at the nucleus by a straight line that is fitted to the measured shifts of 11 sites. Four of those are complex ions, which we calculated in salts of our own choice. We haven't compared this nucleus's calculated couplings with measured ones.", "Spin–orbit coupling is left out, which can move the gradients at and beside Eu. In our tests it moved some heavy elements' by next to nothing, and Bi's in Bi₂Se₃ by over half.", "The gradients are those of the magnetic state, whose order, uneven filling of the orbitals or slight distortion can give a site a gradient or an asymmetry that the structure's symmetry forbids.", "The gradient at Ru depends on how its open d shell is filled, which spin–orbit coupling, left out here, can change. In our tests on four salts of Fe with nearly degenerate d orbitals, the splittings were mostly 1.6 to 3 times too large.", "A range runs over a site's atoms, which the magnetic state makes differ.", "The remaining notes are on the crystal's structure and ground state.", "r²SCAN puts Eu's filled 4f levels too high, which narrows the gap of a compound of divalent Eu or closes it, and its volume can be 5% too small. It also binds trivalent Eu too weakly, by about 0.6 eV for each Eu atom beyond its usual error, in our test against measurement.", "Without a U, r²SCAN can turn an insulating oxide or halide with moments into a metal.", "r²SCAN can give a metal moments that are too large, or that the real one lacks, and can choose the wrong order."], "caution": "The crystal's structure or ground state is in some doubt; see the notes after the results.", "values": {"sites": {"Ru": {"isomer_shift_mm_per_s": {"from": -0.07, "to": 0.0}, "quadrupole_coupling_mm_per_s": {"from": -0.73, "to": 0.04}, "Vzz_1e21_V_per_m2": {"from": -9.39, "to": 0.47}, "asymmetry": 0, "Vzz_axis": "along c", "contact_hyperfine_field_T": null}}}, "structure": {"cell": {"a": 5.938, "c": 14.748}, "sites": [["Ba", "2b", 0, 0, 0.25], ["Ba", "4f", "1/3", "2/3", 0.1025], ["Eu", "2a", 0, 0, 0], ["Ru", "4f", "1/3", "2/3", 0.6619], ["O", "6h", 0.5125, 0.025, 0.25], ["O", "12k", 0.1774, 0.3548, 0.5918]], "relaxed_in": "r²SCAN", "starting_structure": "a calculated one from the Materials Project"}, "ground_state": {"method": "r²SCAN", "program": "dft", "energy_above_hull_meV_per_atom": 0, "magnetic_order": "ferrimagnetic", "kind_of_order_is_decided_in_this_method": false}, "notes_on_the_results": {"notes": ["At Ru the calculation gives a contact hyperfine field of −44.3 to +39.5 T, counted as positive along the crystal's net spin moment.", "By Löwdin's projections, Ru's d orbitals hold 6.09 electrons, and dxy + dx²−y² − (dxz + dyz)/2 − dz² is −0.24, with z along the axis of Vzz. These counts move charge from anions to cations, so they compare only between sites with like neighbours, and to about 0.03 electron. A positive imbalance makes Vzz more positive, but uneven p orbitals, which aren't counted, often outweigh it.", "The remaining notes are on the crystal's structure and ground state.", "Its Eu has a moment of about 6 μB, which marks it as trivalent, or nearly so. The real trivalent ion has no moment in its ground state, since its orbital moment, which is left out here, cancels its spin. r²SCAN also puts its one empty majority-spin 4f level at or just above the Fermi level, which closes any real gap or makes it far too narrow.", "The magnetic order is undecided, since the lowest states are too close to rank with confidence.", "The Ru ions lie on a symmetry axis and, by a rough count from the net moment, may have their d level partly filled, and no run started from a Jahn–Teller distortion that alternates from ion to ion. So r²SCAN could have missed a gap that needs such a distortion, or an order of the orbitals or charges.", "In its magnetic order, a distortion shifts atoms by up to 0.06 Å, which is averaged out in the structure that is given.", "The ground state leaves out spin–orbit coupling, which is strong on Ru, and can change or remove the moments, and with them the order and any gap."]}, "run_times": {"this_property": ["r²SCAN single point with electric field gradients, 2 runs (30 atoms, spin-polarised): 2.7 min (144 k-points) and 3.8 min (243 k-points) on 16 vCPUs (AMD EPYC).", "r²SCAN single point (30 atoms, 243 k-points, spin-polarised): 4.2 min on 16 vCPUs (AMD EPYC).", "Together these used 2.9 vCPU-hours."]}}